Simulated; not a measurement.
{"formula": "Ni3PtSi4", "space_group": "Pm", "property": "optical response and colour of a metal", "method": {"name": "r²SCAN", "program": "dft", "known_error": "In our tests on 21 metals, its reflectance near 633 nm missed the measured one by 4 percentage points in the median, but by 19 to 28 in copper, TiN and AuAl₂, and in an earlier test by 38 in VN."}, "notes": ["The spectrum is that of independent particles, without local fields or spin–orbit coupling. The free electrons' damping isn't calculated, but taken as 0.1 eV. The transitions between bands are smeared by 0.1 eV, and their lifetimes, which would smooth peaks and dips, are left out.", "A reflectance is a flat surface's at normal incidence, and the colour is that of its mirror reflection in daylight. They and ε are means over polarisations. The film is free-standing and has that mean ε, and the sunlight is AM1.5G. The sphere is far smaller than the wavelength, and a value for a range is a mean over photon energy.", "The lowest plasmon is taken as the first energy at which ε₁ rises through zero with an ε₂ under 2, or under 5 if that zero is sharp. The strongest peak of energy loss can lie far higher. Over 8 eV ε₁ often grazes zero, so the plasmon can be many eV wide, and another zero could have counted. Its energy hasn't been tested against measurement."], "structure": {"cell": {"a": 5.222, "b": 3.413, "c": 5.712, "beta": 90.22}, "sites": [["Ni", "1a", 0, 0, 0], ["Ni", "1a", 0.4937, 0, 0.8878], ["Ni", "1b", 0.5074, 0.5, 0.5102], ["Pt", "1b", 0.007, 0.5, 0.3851], ["Si", "1a", 0.3389, 0, 0.2704], ["Si", "1a", 0.8146, 0, 0.6292], ["Si", "1b", 0.1911, 0.5, 0.7905], ["Si", "1b", 0.6756, 0.5, 0.1011]], "relaxed_in": "r²SCAN", "starting_structure": "a guess, made by putting other elements into another crystal's structure, and relaxing or resizing it with learned potentials"}, "values": {"unscreened_plasma_energy_of_free_electrons_eV": 4.84, "least_unscreened_plasma_energy_over_polarisations_eV": 4.07, "polarisation_of_plasmon_and_onset": "in the direction in which the crystal conducts best", "lowest_plasmon_eV": 20.84, "interband_onset_eV": null, "reflectance_percent": {"450 nm": 47, "550 nm": 49, "633 nm": 48, "650 nm": 48}, "permittivity_at_633_nm": {"ε1": 7.4, "ε2": 19}, "interband_ε2": {"0.5 eV": 40, "0.75 eV": 21, "1 eV": 15, "1.25 eV": 13, "1.5 eV": 15, "2 eV": 18, "3 eV": 13, "5 eV": 13}, "colour_CIELAB": {"L*": 75, "a*": -2, "b*": 1, "C*": 3}, "sunlight_absorbed_by_an_opaque_piece_percent": 48, "daylight_through_a_10_nm_film_percent": 23, "width_of_hyperbolic_range_eV": 0.0, "absorption_of_a_small_sphere_in_water_um2_per_um3": {"400 to 700 nm": 13, "700 to 1350 nm": 7.2}, "mean_interband_ε2_from_800_to_2500_nm": 18}, "ground_state": {"method": "r²SCAN", "program": "dft", "energy_above_hull_meV_per_atom": 8, "magnetic_order": "none"}, "notes_on_the_results": {"notes": ["The free electrons' plasma energy is 4.84 eV (5.3 along a, 5.0 along b and 4.1 along c). The plasmon is given for light polarised in the direction in which the crystal conducts best. That polarisation's ε₁ first rises through zero at 1.28 eV, but with an ε₂ of 11 that is too damped to count as a plasmon. The lowest zero that is sharp, or has little loss, is the plasmon at 20.84 eV.", "Up to 8 eV, the mean ε₂ of the transitions between bands has a local peak of 19 at 2.3 eV. For light polarised in the direction in which the crystal conducts best, the ε₂ of the transitions between bands is already over 1 at 0.3 eV, the lowest energy that is looked at, so no onset is given. A clear window, in which it stays under 1 just above the plasmon, is looked for only where the plasmon lies under 5 eV.", "At 633 nm, depending on the polarisation, the reflectance runs from 44 to 50%, a contrast of 6 points.", "Between 0.5 and 5 eV, a small sphere of it in water absorbs with its most prominent peak at 1.23 eV, where its cross-section for each volume is 8.7 μm² per μm³ and ε is −1.8 + 11i for the polarisation that absorbs most. By 5 eV that cross-section has risen further, to 39. The sphere's plasmon needs ε₁ near −3.5 and a small ε₂.", "From 1.15 eV to 1.28 eV, ε₁ is negative for one polarisation and positive for another, and that is the widest of several such stretches. But to count as hyperbolic it has to be larger in size than ε₂ in both, and no such range is 0.05 eV wide. Within that stretch it comes nearest at 1.22 eV, where ε is −2.1 + 11i nearly perpendicular to the bc plane and 2.8 + 16i at 5° from c."]}, "run_times": {"this_property": ["r²SCAN single point with independent-particle optics (8 atoms, 560 k-points, 53 empty bands): 87 min on 4 vCPUs (AMD EPYC)."]}}